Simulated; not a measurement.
{"formula": "MgIn6Bi", "space_group": "C2/m", "property": "orbital make-up of the electronic states", "method": {"name": "r²SCAN, with Löwdin's projections of the states", "program": "our DFT code", "known_error": "In our tests on 61 crystals, our DFT code and VASP agreed within 0.05 eV on a centre and 1 point on a share nine times in ten, but another choice of orbitals often changes a share by 10 to 60% of itself, and typically moves a centre by 0.1 eV, or by 0.3 for an early metal's d and 0.7 for a metal's p."}, "notes": ["Our DFT code projects the states on free atoms' orbitals, made orthogonal by Löwdin's method, and our own script averages over energy, so counts and shares are approximate.", "A shell's centre is the mean energy of the middle 80% of its filled states, over all its element's atoms, and its marks are the means around their 10% and 90% points. Its count includes its share of the bonds, so a formally empty shell has one too.", "Energies are from the Fermi level, and states are counted down to −17 eV. A shell may have gaps between its marks, so its centre is a mean and needn't be a level. Weight in a distant band can pull a mark far out, and the centre too.", "Densities of states are of both spins, and are converged to about 5%, except beside narrow peaks and in dips. Those at the Fermi level are averaged over about 0.1 eV, so beside a steep edge they take in its tail.", "The rest of the states lies in shells that aren't named, such as most elements' outer s, or in no orbital, as between the atoms. Most metals' empty p shells aren't projected on, so their neighbours' counts and shares take in part of that weight.", "These states are calculated without spin–orbit coupling, which would split Bi 6p and In 5p."], "values": {"filled_shells": {"In 5s": {"electrons_per_atom": 1.3, "centre_eV": -5.1, "lower_mark_eV": -8.0, "upper_mark_eV": -1.6}, "In 5p": {"electrons_per_atom": 1.9, "centre_eV": -3.02, "lower_mark_eV": null, "upper_mark_eV": -0.6}, "Bi 6s": {"electrons_per_atom": 1.7, "centre_eV": -10.9, "lower_mark_eV": -11.4, "upper_mark_eV": -6.2}, "Bi 6p": {"electrons_per_atom": 3.3, "centre_eV": -2.49, "lower_mark_eV": -5.8, "upper_mark_eV": -0.6}}, "states_at_the_fermi_level_per_eV_per_atom": 0.38, "mean_states_per_eV_per_atom_in_ranges_from_the_fermi_level": {"−1.5 to 0 eV": 0.46, "−0.3 to 0 eV": 0.4, "0 to 0.3 eV": 0.38, "0 to 1.5 eV": 0.45}, "shares_at_the_fermi_level_percent": {"In 5p": 62, "In 5s": 19, "Bi 6p": 13, "Bi 6s": 1, "the rest": 5}, "states_at_the_fermi_level_per_eV_per_atom_of_its_element": {"In 5s": 0.097, "In 5p": 0.31, "Bi 6s": 0.044, "Bi 6p": 0.38}}, "structure": {"cell": {"a": 13.552, "b": 4.976, "c": 8.501, "beta": 126.78}, "sites": [["Mg", "2a", 0, 0, 0], ["In", "4i", 0.1157, 0, 0.4276], ["In", "4i", 0.2528, 0, 0.0975], ["In", "4i", 0.3557, 0, 0.8189], ["Bi", "2d", 0, 0.5, 0.5]], "relaxed_in": "r²SCAN", "starting_structure": "a calculated one from the Alexandria database"}, "ground_state": {"method": "r²SCAN", "program": "our DFT code", "energy_above_hull_meV_per_atom": 96, "magnetic_order": "none"}, "notes_on_the_results": {"notes": ["Part of In 5p lies far down, among the s bands, which pull its lower mark down to −7.7 eV, so that isn't given as a value.", "Within 1.5 eV of the Fermi level the density of states, per eV and atom and averaged over about 0.1 eV, is highest (0.53) at the lower end of that range. Within 1.5 eV of the Fermi level it is lowest (0.37) at −0.05 eV.", "The remaining notes are on the crystal's structure and ground state.", "The crystal's relaxation began in space group P-1 with 8 atoms in the primitive cell, and ended within 0.03 Å of the higher symmetry of space group C2/m."]}, "run_times": {"this_property": ["Our DFT code, r²SCAN single point with density of states (8 atoms, 240 k-points, 1,500-point k-mesh for the density of states): 1.9 min on 16 vCPUs (Intel Xeon)."]}}